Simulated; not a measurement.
{"series": "Ions by the loss of tBu from Sn(tBu)X2, in the gas", "what_changes": "the ligand X", "about": "These values are gathered from the members' own records, and the series may have further members that aren't given here. A pair of members is compared in the methods that have both. The methods disagree on it if two put it in opposite orders, each by more than any stated margin, and it's otherwise too close to tell if one is within that margin. Signs are counted likewise. A percentage is null where the mean size is within the margin. Agreement between methods doesn't show that they're right.", "quantities": [{"quantity": "the threshold at 0 K of dissociative attachment, with the electron on what is lost, in eV", "methods_and_checks": ["A threshold is the least energy that an electron has to bring for the parts at rest, with no barrier or resonance calculated, and a negative one means that the step gives out energy. Single points in PySCF, in a triple-zeta basis with diffuse functions (quadruple zeta for CCSD(T)), on ωB97X-D3(BJ) structures, with a shared spin–orbit shift and, unless the value is vertical, zero-point energy. A member may never have been made. Each ion has the lowest form that any start reached. Other isomers weren't searched for, and may lie lower. Thresholds of attachment aren't checked against measurements."], "members": [{"member": "e⁻ + SnH2(tBu) → SnH2 + tBu⁻ (X = H)", "ωB97M-V": 1.46, "PBE0-D3(BJ)": 1.54, "r²SCAN-D4": 1.48, "B2GP-PLYP-D3(BJ)": 1.5, "CCSD(T)": 1.41}, {"member": "e⁻ + SnMe2(tBu) → SnMe2 + tBu⁻ (X = Me)", "ωB97M-V": 1.41, "PBE0-D3(BJ)": 1.47, "r²SCAN-D4": 1.4, "B2GP-PLYP-D3(BJ)": 1.42, "CCSD(T)": 1.38}, {"member": "e⁻ + Sn(tBu)(NMe2)2 → Sn(NMe2)2 + tBu⁻ (X = NMe2, dimethylamido)", "ωB97M-V": 0.72, "PBE0-D3(BJ)": 0.78, "r²SCAN-D4": 0.7, "B2GP-PLYP-D3(BJ)": 0.68}], "agreement": {"margin": 0.05, "all methods": {"on_each_member's_sign": {"agree": 3, "disagree": 0}, "on_each_pair's_order": {"agree": 2, "disagree": 0, "too_close_to_tell": 1}}, "PBE0-D3(BJ) against ωB97M-V": {"on_each_member's_sign": {"agree": 3, "disagree": 0}, "on_each_pair's_order": {"agree": 2, "disagree": 0, "too_close_to_tell": 1}, "mean_difference": 0.0667, "mean_absolute_difference_as_percent_of_the_mean_size": 5.6, "mean_absolute_difference_in_changes_between_members_as_percent_of_their_mean_size": 2.7}, "r²SCAN-D4 against ωB97M-V": {"on_each_member's_sign": {"agree": 3, "disagree": 0}, "on_each_pair's_order": {"agree": 2, "disagree": 0, "too_close_to_tell": 1}, "mean_difference": -0.00333, "mean_absolute_difference_as_percent_of_the_mean_size": 1.4, "mean_absolute_difference_in_changes_between_members_as_percent_of_their_mean_size": 5.4}, "B2GP-PLYP-D3(BJ) against ωB97M-V": {"on_each_member's_sign": {"agree": 3, "disagree": 0}, "on_each_pair's_order": {"agree": 2, "disagree": 0, "too_close_to_tell": 1}, "mean_difference": 0.00333, "mean_absolute_difference_as_percent_of_the_mean_size": 2.5, "mean_absolute_difference_in_changes_between_members_as_percent_of_their_mean_size": 10.8}, "CCSD(T) against ωB97M-V": {"on_each_member's_sign": {"agree": 2, "disagree": 0}, "on_each_pair's_order": {"agree": 0, "disagree": 0, "too_close_to_tell": 1}, "mean_difference": -0.04, "mean_absolute_difference_as_percent_of_the_mean_size": 2.8, "mean_absolute_difference_in_changes_between_members_as_percent_of_their_mean_size": 40.0}}}, {"quantity": "the threshold at 0 K of dissociative ionisation, in eV", "methods_and_checks": ["A threshold is the least energy that an electron has to bring for the parts at rest, with no barrier or resonance calculated, and a negative one means that the step gives out energy. Single points in PySCF, in a triple-zeta basis with diffuse functions (quadruple zeta for CCSD(T)), on ωB97X-D3(BJ) structures, with a shared spin–orbit shift and, unless the value is vertical, zero-point energy. A member may never have been made. Each ion has the lowest form that any start reached. Other isomers weren't searched for, and may lie lower. The check that follows covers only the members that are marked as within it. On 16 measured thresholds of dissociative ionisation (of halomethanes, three hydrides and three carbonyls), ωB97M-V is off by a mean of 0.25 eV (2.1%), which passes the limit of 3% that was set beforehand, as do its trends."], "members": [{"member": "e⁻ + SnH2(tBu) → SnH2⁺ (as loosely held pieces) + tBu + 2 e⁻ (X = H)", "note": "SnH2⁺ has 2 stretched or broken Sn–H bonds (2.47 Å) and 1 new H–H contact at a bonding distance (0.76 Å). Without the long bonds, its pieces are Sn (Hirshfeld charge +0.86) and H2 (Hirshfeld charge +0.14). So this value isn't comparable with an intact ion's.", "ωB97M-V": 9.04, "PBE0-D3(BJ)": 9.04, "r²SCAN-D4": 9.06, "B2GP-PLYP-D3(BJ)": 8.98, "CCSD(T)": 9.15}, {"member": "e⁻ + SnMe2(tBu) → SnMe2⁺ + tBu + 2 e⁻ (X = Me)", "ωB97M-V": 8.93, "PBE0-D3(BJ)": 8.8, "r²SCAN-D4": 8.72, "B2GP-PLYP-D3(BJ)": 8.94, "CCSD(T)": 9.13}, {"member": "e⁻ + Sn(tBu)(NMe2)2 → Sn(NMe2)2⁺ + tBu + 2 e⁻ (X = NMe2, dimethylamido)", "ωB97M-V": 7.7, "PBE0-D3(BJ)": 7.5, "r²SCAN-D4": 7.37, "B2GP-PLYP-D3(BJ)": 7.6}], "agreement": {"margin": 0.05, "all methods": {"on_each_member's_sign": {"agree": 3, "disagree": 0}, "on_each_pair's_order": {"agree": 2, "disagree": 0, "too_close_to_tell": 1}}, "PBE0-D3(BJ) against ωB97M-V": {"on_each_member's_sign": {"agree": 3, "disagree": 0}, "on_each_pair's_order": {"agree": 3, "disagree": 0}, "mean_difference": -0.11, "mean_absolute_difference_as_percent_of_the_mean_size": 1.3, "mean_absolute_difference_in_changes_between_members_as_percent_of_their_mean_size": 14.9}, "r²SCAN-D4 against ωB97M-V": {"on_each_member's_sign": {"agree": 3, "disagree": 0}, "on_each_pair's_order": {"agree": 3, "disagree": 0}, "mean_difference": -0.173, "mean_absolute_difference_as_percent_of_the_mean_size": 2.2, "mean_absolute_difference_in_changes_between_members_as_percent_of_their_mean_size": 26.1}, "B2GP-PLYP-D3(BJ) against ωB97M-V": {"on_each_member's_sign": {"agree": 3, "disagree": 0}, "on_each_pair's_order": {"agree": 2, "disagree": 0, "too_close_to_tell": 1}, "mean_difference": -0.05, "mean_absolute_difference_as_percent_of_the_mean_size": 0.7, "mean_absolute_difference_in_changes_between_members_as_percent_of_their_mean_size": 8.2}, "CCSD(T) against ωB97M-V": {"on_each_member's_sign": {"agree": 2, "disagree": 0}, "on_each_pair's_order": {"agree": 0, "disagree": 0, "too_close_to_tell": 1}, "mean_difference": 0.155, "mean_absolute_difference_as_percent_of_the_mean_size": 1.7, "mean_absolute_difference_in_changes_between_members_as_percent_of_their_mean_size": 81.8}}}, {"quantity": "the threshold at 0 K of dissociative attachment, with the electron on what remains, in eV", "methods_and_checks": ["A threshold is the least energy that an electron has to bring for the parts at rest, with no barrier or resonance calculated, and a negative one means that the step gives out energy. Single points in PySCF, in a triple-zeta basis with diffuse functions (quadruple zeta for CCSD(T)), on ωB97X-D3(BJ) structures, with a shared spin–orbit shift and, unless the value is vertical, zero-point energy. A member may never have been made. Each ion has the lowest form that any start reached. Other isomers weren't searched for, and may lie lower. Thresholds of attachment aren't checked against measurements."], "members": [{"member": "e⁻ + SnH2(tBu) → SnH2⁻ + tBu (X = H)", "ωB97M-V": 0.18, "PBE0-D3(BJ)": 0.06, "r²SCAN-D4": -0.1, "B2GP-PLYP-D3(BJ)": 0.25, "CCSD(T)": 0.23}, {"member": "e⁻ + SnMe2(tBu) → SnMe2⁻ + tBu (X = Me)", "ωB97M-V": 0.56, "PBE0-D3(BJ)": 0.45, "r²SCAN-D4": 0.28, "B2GP-PLYP-D3(BJ)": 0.57, "CCSD(T)": 0.6}, {"member": "e⁻ + Sn(tBu)(NMe2)2 → Sn(NMe2)2⁻ + tBu (X = NMe2, dimethylamido)", "ωB97M-V": 0.12, "PBE0-D3(BJ)": 0.03, "r²SCAN-D4": -0.08, "B2GP-PLYP-D3(BJ)": 0.14}], "agreement": {"margin": 0.05, "all methods": {"on_each_member's_sign": {"agree": 1, "disagree": 2}, "on_each_pair's_order": {"agree": 2, "disagree": 0, "too_close_to_tell": 1}}, "PBE0-D3(BJ) against ωB97M-V": {"on_each_member's_sign": {"agree": 2, "disagree": 0, "too_close_to_tell": 1}, "on_each_pair's_order": {"agree": 2, "disagree": 0, "too_close_to_tell": 1}, "mean_difference": -0.107, "mean_absolute_difference_as_percent_of_the_mean_size": 37.2, "mean_absolute_difference_in_changes_between_members_as_percent_of_their_mean_size": 6.8}, "r²SCAN-D4 against ωB97M-V": {"on_each_member's_sign": {"agree": 1, "disagree": 2}, "on_each_pair's_order": {"agree": 2, "disagree": 0, "too_close_to_tell": 1}, "mean_difference": -0.253, "mean_absolute_difference_as_percent_of_the_mean_size": 88.4, "mean_absolute_difference_in_changes_between_members_as_percent_of_their_mean_size": 18.2}, "B2GP-PLYP-D3(BJ) against ωB97M-V": {"on_each_member's_sign": {"agree": 3, "disagree": 0}, "on_each_pair's_order": {"agree": 3, "disagree": 0}, "mean_difference": 0.0333, "mean_absolute_difference_as_percent_of_the_mean_size": 11.6, "mean_absolute_difference_in_changes_between_members_as_percent_of_their_mean_size": 13.6}, "CCSD(T) against ωB97M-V": {"on_each_member's_sign": {"agree": 2, "disagree": 0}, "on_each_pair's_order": {"agree": 1, "disagree": 0}, "mean_difference": 0.045, "mean_absolute_difference_as_percent_of_the_mean_size": 12.2, "mean_absolute_difference_in_changes_between_members_as_percent_of_their_mean_size": 2.6}}}]}